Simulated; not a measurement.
{"formula": "MoAl5", "space_group": "P321", "property": "Bader charges", "method": {"name": "r²SCAN, with Bader's analysis of the density", "program": "our DFT code", "known_error": "In our tests on over 100 crystals, our DFT code's and VASP's mean charges of an element differed by 0.01 e in the median, and by about 0.3 e at most, in perchlorates, where our DFT code's match a calculation with all the electrons."}, "notes": ["Sites are numbered by element in the order of the structure's list, and are given only where an element's atoms differ by 0.05 e or more.", "A Bader charge is not an oxidation state: in a salt it's usually smaller, and in an alloy it also counts how the atoms share the space.", "Our own script averages the atoms' charges, and gives any maximum of the density on a bond between two like atoms of a non-metal or metalloid to those atoms.", "Electrons between the atoms, as in an electride, count as an atom's unless the density has a maximum there."], "values": {"mean_charges_e": {"Mo": -1.97, "Al": 0.39}, "charges_of_unlike_sites_e": {"Mo1": -1.91, "Mo2": -2.01, "Mo3": -2.01, "Mo4": -1.91, "Mo5": -2.02, "Al1": 0.71, "Al2": 0.53, "Al3": 0.7, "Al4": 0.52, "Al5": 0.7, "Al6": 0.71, "Al7": 0.75, "Al8": 0.83, "Al9": 0.82, "Al10": 0.74, "Al11": 0.22, "Al12": 0.22, "Al13": 0.18, "Al14": 0.19, "Al15": 0.16, "Al16": 0.21}, "mean_basin_volumes_Å3": {"Mo": 25.2, "Al": 13.1}}, "structure": {"cell": {"a": 4.89, "c": 43.873}, "sites": [["Mo", "2c", 0, 0, 0.1497], ["Mo", "2c", 0, 0, 0.351], ["Mo", "2d", "1/3", "2/3", 0.0496], ["Mo", "2d", "1/3", "2/3", 0.2508], ["Mo", "2d", "1/3", "2/3", 0.5496], ["Al", "2c", 0, 0, 0.0487], ["Al", "2c", 0, 0, 0.2502], ["Al", "2c", 0, 0, 0.4515], ["Al", "2d", "1/3", "2/3", 0.1502], ["Al", "2d", "1/3", "2/3", 0.3516], ["Al", "2d", "1/3", "2/3", 0.4487], ["Al", "2d", "1/3", "2/3", 0.6511], ["Al", "2d", "1/3", "2/3", 0.7498], ["Al", "2d", "1/3", "2/3", 0.8499], ["Al", "2d", "1/3", "2/3", 0.9486], ["Al", "3e", 0.6587, 0, 0], ["Al", "3f", 0.3421, 0, 0.5], ["Al", "6g", -0.0069, 0.3252, 0.6996], ["Al", "6g", -0.0076, 0.3264, 0.9001], ["Al", "6g", 0.0056, 0.6721, 0.2002], ["Al", "6g", -0.0092, 0.6661, 0.4004]], "relaxed_in": "r²SCAN", "starting_structure": "a measured one from the Crystallography Open Database"}, "ground_state": {"method": "r²SCAN", "program": "our DFT code", "energy_above_hull_meV_per_atom": 0, "magnetic_order": "none"}, "run_times": {"this_property": ["Our DFT code, r²SCAN single point with Bader charges (60 atoms, 144 k-points): 5.8 min on 16 vCPUs (AMD EPYC)."]}}